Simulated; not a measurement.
{"formula": "Na2ZnS2", "space_group": "P2_1/c", "property": "Bader charges", "method": {"name": "r²SCAN, with Bader's analysis of the density", "program": "our DFT code", "known_error": "In our tests on over 100 crystals, our DFT code's and VASP's mean charges of an element differed by 0.01 e in the median, and by about 0.3 e at most, in perchlorates, where our DFT code's match a calculation with all the electrons."}, "notes": ["Sites are numbered by element in the order of the structure's list, and are given only where an element's atoms differ by 0.05 e or more.", "A Bader charge is not an oxidation state: in a salt it's usually smaller, and in an alloy it also counts how the atoms share the space.", "Our own script averages the atoms' charges, and gives any maximum of the density on a bond between two like atoms of a non-metal or metalloid to those atoms.", "The remaining notes are on the crystal's structure and ground state.", "The gap in r²SCAN is typically 20 to 30% too narrow, by our tests."], "structure": {"cell": {"a": 8.817, "b": 7.032, "c": 6.821, "beta": 93.89}, "sites": [["Na", "4e", 0.0508, 0.2365, 0.0114], ["Na", "4e", 0.3232, 0.6718, 0.9516], ["Zn", "4e", 0.3718, 0.0954, 0.8457], ["S", "4e", 0.146, 0.543, 0.2477], ["S", "4e", 0.4123, 0.1116, 0.1956]], "relaxed_in": "r²SCAN", "starting_structure": "a calculated one from the Alexandria database"}, "values": {"mean_charges_e": {"Na": 0.86, "Zn": 0.89, "S": -1.3}, "charges_of_unlike_sites_e": {"S1": -1.4, "S2": -1.19}, "mean_basin_volumes_Å3": {"Na": 9.9, "Zn": 13.4, "S": 36.1}}, "ground_state": {"method": "r²SCAN", "program": "our DFT code", "energy_above_hull_meV_per_atom": 5, "magnetic_order": "none"}, "run_times": {"this_property": ["Our DFT code, r²SCAN single point with Bader charges (20 atoms, 96 k-points): 16 s on 16 vCPUs (Intel Xeon)."]}}